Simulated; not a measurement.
{"formula": "Ag", "space_group": "Fm-3m", "property": "the elastic constants, and the bulk, shear and Young's moduli", "method": {"name": "small strains, starting from the crystal as relaxed in BLYP", "program": "our DFT code", "run_in": "BLYP", "as_run": ["Our DFT code strained the relaxed crystal, in BLYP."], "in_general": "The cell is strained slightly along each independent direction, its atoms are relaxed, and the elastic constants are read from the stresses, in the ground state's own method and magnetic order. The moduli are Hill's means for a dense polycrystal at 0 K. They say how a perfect crystal gives at first, and nothing of when it yields or breaks. Our DFT code, VASP or ABINIT gives the forces and stresses, and our own scripts fit the constants to them. Outside our DFT code they also relax the atoms, and they correct VASP's stress for its cutoff."}, "notes": ["Our DFT code strained the relaxed crystal, in BLYP."], "values": {"bulk_modulus_in_GPa": 69, "shear_modulus_in_GPa": 17, "Young's_modulus_in_GPa": 48}, "structure": {"cell": {"a": 4.256}, "sites": [["Ag", "4a", 0, 0, 0]], "relaxed_in": "BLYP", "starting_structure": "a measured one from the Crystallography Open Database"}, "notes_on_the_results": {"notes": ["Elastic constants in GPa (atoms relaxed under strains of about 2%): C₁₁ = 82.9, C₁₂ = 62.7, C₄₄ = 24.8.", "A polycrystal, by Hill's mean: bulk modulus 69.4 GPa, shear modulus 17.3 GPa, Young's modulus 47.9 GPa, Poisson's ratio 0.38."]}, "run_times": {"this_calculation": ["Our DFT code, BLYP relaxation in a fixed cell for the elastic constants, 2 runs (1 atom, 27×27×27 k-mesh, 1 step): 16 to 17 s each on 4 vCPUs (AMD EPYC)."]}}